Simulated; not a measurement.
{"formula": "SrCaO2", "space_group": "I4_1/amd", "property": "point defect", "of": {"defect": "La on Sr's site"}, "method": {"name": "HSE06 supercell at one k-point, with the atoms held where r²SCAN left them after a search in PBEsol, and corrected for its size", "program": "VASP 6.6.1, with our DFT code for the band gap and the permittivities, and pydefect 0.10.1 for the correction"}, "notes": ["Charges from +2 to −1 were calculated, in a supercell of 64 atoms whose images lie 10.0 Å apart. There, at one mean-value k-point, away from Γ, VASP relaxed twelve defect structures with PBEsol, and then, with r²SCAN, the best at each charge that the defect held. A relaxation stops, often at its first step in the second functional, once it is predicted to gain under 4 meV more in the first or 8 meV in the second, and that gain is counted. One that runs out of steps may have up to 50 meV left. The size correction (after Kumagai and Oba) uses a static permittivity of 16 to 22 by axis.", "Only the nearest neighbours are listed, so longer bonds may be left out.", "The remaining notes are on the crystal's structure and ground state.", "The gap in r²SCAN is typically 20 to 30% too narrow, by our tests."], "caution": "Some of these results are doubtful; see the notes after them.", "structure": {"origin_choice": 2, "cell": {"a": 5, "c": 9.926}, "sites": [["Sr", "4a", 0, 0.75, 0.125], ["Ca", "4b", 0, 0.25, 0.375], ["O", "8e", 0, 0.25, 0.1351]], "relaxed_in": "r²SCAN", "starting_structure": "a calculated one from the Alexandria database"}, "values": {"host_band_gap_eV": 5.02, "stable_charges": [1, 0], "further_charges_may_be_stable": true, "transition_levels": [{"charges": "+1/0", "above_valence_band_eV": 5.0, "below_conduction_band_eV": 0.02, "kind": "shallow donor"}]}, "ground_state": {"method": "r²SCAN", "program": "our DFT code", "energy_above_hull_meV_per_atom": 35, "magnetic_order": "none"}, "notes_on_the_results": {"notes": ["VASP then ran HSE06 on three of the defect's structures and on the perfect cell, with the atoms held. Those are the states that were stable in r²SCAN or might become so, with any other spin that lay lowest in PBEsol but that neither of the two could hold, and the hybrid hasn't tested any other charge. The valence-band top is the perfect cell's highest level, moved by r²SCAN's step from its k-point to the true top, and the gap of 5.0 eV is HSE06's by our DFT code.", "As the Fermi level rises through the gap, the defect's charge goes from +1 to 0. (+1/0) is shallow: no deeper state of its electron was found, and a hydrogen-like model with a calculated band mass of 0.54 free-electron masses binds it by roughly 0.019 eV. No negative state was found to be stable in the gap.", "Counting from the valence-band top, the study from r²SCAN's energies, in the same gap, has (+1/0) shallow, about 0.019 eV from the conduction-band bottom by a hydrogen-like model.", "At a charge of +1, it has 6 O at 2.43 to 2.47 Å, where Sr had 6 O at 2.50 to 2.58 Å.", "Where La has a partly filled d or f shell, its levels are less sure, since its structures and spins come from semilocal functionals, and a hybrid too can misplace such a shell. At a charge of −1 the extra electrons spread widely from each of the search's usual starting structures that settled in PBEsol, whose conduction band lies too low. So four distorted starting structures were relaxed again at a k-point where that band lies 0.76 eV higher. None gave a settled structure with those electrons localised in the gap. A DX centre isn't ruled out.", "A shallow level's depth isn't the hybrid's own, since the model takes its mass and permittivity from the study in r²SCAN. HSE06 often makes so wide a gap too narrow, by a few tenths of an eV or, in the widest, by over 2 eV, so levels may lie further from one edge or both than is given, and one just inside the true gap may be missed.", "The remaining notes are on the crystal's structure and ground state.", "Another structure of this formula, one from Alexandria in space group R-3m, lies 6 meV per atom below the crystal."], "on_the_method": {"known_error": "Twenty donors' levels were 0.13 eV from measured ones on average, but the eight deeper than 0.1 eV were 0.3 off and the worst 1.2."}}, "run_times": {"this_property": ["Our DFT code, r²SCAN single point (8 atoms, 75 k-points): 4 s on 4 vCPUs (AMD EPYC).", "Our DFT code, HSE06 single point with band energies (8 atoms, 75 k-points, bands at 1 k-point): 17 s on 16 vCPUs (AMD EPYC).", "Our DFT code, r²SCAN single point with band energies (8 atoms, 147 k-points, bands at 4 k-points): 5 s on 4 vCPUs (AMD EPYC).", "Our DFT code, r²SCAN DFPT Γ-point phonons, permittivity and Born charges with their ground state (8 atoms, 75 k-points, further k-points of its own for the field's response): 26 s on 4 vCPUs (AMD EPYC).", "pydefect, finite-size charge corrections, 15 runs: 2 to 3 s each on 4 vCPUs (AMD EPYC), summing to 36 s.", "Its runs, timed or not, include those on the perfect crystal, and the semilocal search for the defect's structures."]}}